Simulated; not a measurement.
{"formula": "TlCu2ICl2", "space_group": "P2_1/m", "property": "orbital make-up of the electronic states", "method": {"name": "r²SCAN+rVV10, with Löwdin's projections of the states", "program": "our DFT code", "known_error": "In our tests on 61 crystals, our DFT code and VASP agreed within 0.05 eV on a centre and 1 point on a share nine times in ten, but another choice of orbitals often changes a share by 10 to 60% of itself, and typically moves a centre by 0.1 eV, or by 0.3 for an early metal's d and 0.7 for a metal's p."}, "notes": ["Our DFT code projects the states on free atoms' orbitals, made orthogonal by Löwdin's method, and our own script averages over energy, so counts and shares are approximate.", "A shell's centre is the mean energy of the middle 80% of its filled states, over all its element's atoms, and its marks are the means around their 10% and 90% points. Its count includes its share of the bonds, so a formally empty shell has one too.", "The shares of the highest filled and the lowest empty state are means over any states that are degenerate with them. Those within 0.3 eV can differ, since a flatter band nearby can outweigh that state.", "These states are calculated without spin–orbit coupling, which would split I 5p and Tl 6p.", "The remaining notes are on the crystal's structure and ground state.", "r²SCAN+rVV10 puts Cu's and Ag's filled d levels too high, so such a compound's gap is typically 1 to 2 eV too narrow, and can close.", "With spin–orbit coupling a gap in r²SCAN+rVV10 is usually too narrow, so it needn't be nearer the real one than the gap without."], "caution": "Some of these results are doubtful; see the notes after them.", "values": {"filled_shells": {"Tl 6s": {"electrons_per_atom": 2.0, "centre_eV": -4.29, "lower_mark_eV": -6.0, "upper_mark_eV": -2.1}, "Tl 6p": {"electrons_per_atom": 0.8, "centre_eV": null, "lower_mark_eV": null, "upper_mark_eV": -0.9}, "Cu 3d": {"electrons_per_atom": 9.8, "centre_eV": -1.31, "lower_mark_eV": -3.3, "upper_mark_eV": -0.3}, "I 5p": {"electrons_per_atom": 5.3, "centre_eV": -3.3, "lower_mark_eV": -5.3, "upper_mark_eV": -0.4}, "Cl 3p": {"electrons_per_atom": 5.5, "centre_eV": -3.55, "lower_mark_eV": -5.3, "upper_mark_eV": -1.0}}, "shares_within_0.3_eV_of_the_valence_band_top_percent": {"Cu 3d": 67, "I 5p": 15, "Cl 3p": 14, "Tl 6s": 1, "Tl 6p": 1, "the rest": 1}, "shares_within_0.3_eV_of_the_conduction_band_bottom_percent": {"Tl 6p": 36, "I 5p": 9, "Cl 3p": 6, "Cu 3d": 3, "Tl 6s": 1, "the rest": 46}, "shares_of_the_highest_filled_state_percent": {"Cu 3d": 57, "I 5p": 31, "Cl 3p": 7, "Tl 6s": 2, "Tl 6p": 2, "the rest": 1}, "shares_of_the_lowest_empty_state_percent": {"Tl 6p": 38, "I 5p": 7, "Cl 3p": 5, "Cu 3d": 2, "Tl 6s": 1, "the rest": 46}}, "structure": {"cell": {"a": 7.341, "b": 5.221, "c": 8.186, "beta": 110.47}, "sites": [["Tl", "2e", 0.1705, 0.25, 0.3577], ["Cu", "4f", 0.3916, 0.5017, 0.8409], ["I", "2e", 0.7238, 0.25, 0.9263], ["Cl", "2e", 0.1106, 0.25, 0.7106], ["Cl", "2e", 0.6182, 0.25, 0.4016]], "relaxed_in": "r²SCAN+rVV10", "starting_structure": "a calculated one, made by putting other elements into a structure from the Materials Project or the Crystallography Open Database and relaxing it with the learned potential PET-OMat"}, "ground_state": {"method": "r²SCAN+rVV10", "program": "our DFT code", "energy_above_hull_meV_per_atom": 0, "magnetic_order": "none"}, "notes_on_the_results": {"notes": ["Part of Tl 6p lies far down, among the s bands, which pull its lower mark down to −15.8 eV, and can pull its centre too, which comes out at −5.88 eV, so neither is given as a value.", "Energies are from the valence-band top, and states are counted down to −12 eV, or −17 for Tl 6s, Tl 6p, I 5p and Cl 3p. A shell may have gaps between its marks, so its centre is a mean and needn't be a level. Weight in a distant band can pull a mark far out, and the centre too.", "The rest of the states lies in shells that aren't named, such as most elements' outer s, or in no orbital, as between the atoms. At the conduction-band bottom it is so large that the named shells are a poor description. Most metals' empty p shells aren't projected on, so their neighbours' counts and shares take in part of that weight."]}, "run_times": {"this_property": ["Our DFT code, r²SCAN+rVV10 single point with density of states (12 atoms, 80 k-points, 704-point k-mesh for the density of states): 26 s on 16 vCPUs (AMD EPYC)."]}}